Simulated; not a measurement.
{"formula": "LiInSi2O6", "space_group": "C2/c", "property": "refractive index and optical absorption", "method": {"name": "r²SCAN by independent particles, moved to HSE06's gap, without excitons, local fields, phonons or spin–orbit coupling", "program": "dft", "known_error": "In our tests on 54 crystals with direct gaps over 1.2 eV, it missed the refractive index measured below the gap by 3% on average, while Abbe numbers were about a quarter too high, and absorption near the edge was often only half the measured."}, "notes": ["The remaining notes are on the crystal's structure and ground state.", "The gap in r²SCAN is typically 20 to 30% too narrow, by our tests."], "values": {"refractive_index_at_long_wavelengths": 1.67, "electronic_permittivity": 2.78, "refractive_index_at_589_nm": 1.68, "refractive_index_at_589_nm_by_polarisation": {"perpendicular to the bc plane": 1.67, "along b": 1.68, "along c": 1.69}, "birefringence_at_long_wavelengths": 0.02, "birefringence_at_589_nm": 0.021, "abbe_number": 65, "onset_of_direct_absorption_at_1_per_μm_eV": 5.93, "onset_above_band_gap_eV": 0.24, "onset_of_direct_absorption_at_10_per_μm_eV": 7.09, "direct_absorption_at_589_nm_per_μm": 0, "efficiency_of_an_ideal_solar_cell_0.5_μm_thick_by_direct_absorption_percent": 0.0}, "structure": {"cell": {"a": 9.813, "b": 9.103, "c": 5.392, "beta": 110.57}, "sites": [["Li", "4e", 0, 0.242, 0.25], ["In", "4e", 0, 0.8918, 0.25], ["Si", "8f", 0.1979, 0.4151, 0.7192], ["O", "8f", 0.1229, 0.083, 0.1641], ["O", "8f", 0.1267, 0.2569, 0.6304], ["O", "8f", 0.1466, 0.4805, 0.9554]], "relaxed_in": "r²SCAN", "starting_structure": "a measured one from the Crystallography Open Database"}, "ground_state": {"method": "r²SCAN", "program": "dft", "energy_above_hull_meV_per_atom": 0, "magnetic_order": "none"}, "notes_on_the_results": {"notes": ["Every transition is moved up by 1.13 eV, which makes the least direct gap 5.84 eV, as in HSE06. The band gap in HSE06 is 5.69 eV, and without phonons nothing is absorbed between the two.", "The transition across r²SCAN's least direct gap, at Γ, is allowed: its Kane energy 2|p|²/m is 1.05 eV, as a mean over polarisations.", "Some polarisation reaches 1 per μm at 5.84 eV, and at 6.44 eV all of them do, a spread of 0.60 eV. The first polarisation lies at 17° from c and the last along b, 90° apart.", "Up to 13 eV, the mean ε₂, smoothed, has peaks of 1.4 at 8.4 eV and 3.1 at 11.4 eV.", "The onsets share the error of HSE06's gap. In our tests on crystals other than halides to which it gave 4 to 6 eV, HSE06 missed 14 measured band gaps by 0.4 eV on average, nearly always too narrow, and 28 edges of absorption by as much, either way."]}, "run_times": {"this_property": ["HSE06 single point with band energies (20 atoms, 24 k-points, bands at 4 k-points): 21 s on 16 vCPUs (AMD EPYC).", "r²SCAN single point with independent-particle optics, 2 runs (20 atoms, 75 k-points): 18 s (1 k-point for the optics, 35 empty bands) and 3.6 min (53 empty bands) on 4 vCPUs (AMD EPYC).", "Together these used 21 vCPU-minutes."]}}